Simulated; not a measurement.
{"formula": "BaSbF7", "space_group": "P-1", "property": "spin–orbit splittings at the band edges", "method": {"name": "r²SCAN with spin–orbit coupling", "program": "dft", "known_error": "In our tests on 11 semiconductors with no atom heavier than tellurium, r²SCAN's split-off energies were typically 5% under the measured ones (in Carrier and Wei, arXiv:cond-mat/0403409), while its gaps are usually too narrow, and its spin splittings have had only one test against measurement (Sakano et al., arXiv:1205.3005)."}, "notes": ["The bands, and so the gap, were made self-consistent with spin–orbit coupling, with no atom moved.", "The crystal has an inversion, which with time reversal keeps every level twofold, so no band's spins are split.", "The remaining notes are on the crystal's structure and ground state.", "The gap of a halide in r²SCAN is typically 25 to 35% too narrow, by our tests."], "values": {"r²SCAN_gap_without_the_coupling_eV": 4.34, "r²SCAN_gap_with_the_coupling_eV": 4.34, "valence_top_at": "Γ", "conduction_bottom_at": "Γ", "valence_spin_splitting_meV": 0, "valence_spin_splitting_coefficient_α_eV_Å": 0, "conduction_spin_splitting_meV": 0, "conduction_spin_splitting_coefficient_α_eV_Å": 0}, "structure": {"cell": {"a": 4.814, "b": 7.635, "c": 7.823, "alpha": 107.24, "beta": 102.82, "gamma": 90.29}, "sites": [["Ba", "2i", 0.1641, 0.3441, 0.2804], ["Sb", "2i", 0.3541, 0.1822, 0.7834], ["F", "2i", 0.0667, 0.0553, 0.8434], ["F", "2i", 0.1143, 0.1814, 0.5569], ["F", "2i", 0.2111, 0.4054, 0.9062], ["F", "2i", 0.2892, 0.5657, 0.6055], ["F", "2i", 0.3516, 0.6897, 0.2654], ["F", "2i", 0.4107, 0.8027, 0.9815], ["F", "2i", 0.4892, 0.9537, 0.6758]], "relaxed_in": "r²SCAN", "starting_structure": "a guess, made by putting other elements into another crystal's structure, and relaxing or resizing it with learned potentials"}, "ground_state": {"method": "r²SCAN", "program": "dft", "energy_above_hull_meV_per_atom": 0, "magnetic_order": "none"}, "notes_on_the_results": {"notes": ["Without the coupling, neither edge is a threefold level that lies clear of the other bands, so no split-off energy is given."]}, "run_times": {"this_property": ["r²SCAN+SOC single point with band energies (18 atoms, 45 k-points, with a search for the band edges over many further k-points): 20 s on 16 vCPUs (AMD EPYC)."]}}